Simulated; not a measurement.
{"formula": "Sr2Ti6O11N2", "space_group": "Cm", "property": "effective masses", "method": {"name": "r²SCAN without spin–orbit coupling or phonons, as the bare bands' conductivity masses, averaged over each edge's carriers at 300 K", "program": "The DFT code and BoltzTraP2 26.3.1", "known_error": "We have no test on bands as narrow as its holes', whose masses depend strongly on the functional, and whose real carriers often hop as small polarons, while in our tests the electrons' masses of 12 semiconductors were 8% off HSE06's."}, "notes": ["A carrier's mass is the harmonic mean over directions.", "The distance to the next band is the least at one k-point, among the states within 0.1 eV of the edge.", "Values are capped at 50 mₑ. A heavier mass is only rough, and the interpolation's noise can make it far too light.", "Coordinates of k are in the reciprocal axes of the conventional cell.", "The remaining notes are on the crystal's structure and ground state.", "The gap in r²SCAN is typically 20 to 30% too narrow, by our tests."], "structure": {"cell": {"a": 14.982, "b": 3.824, "c": 9.261, "beta": 99.4}, "sites": [["Sr", "2a", 0, 0, 0], ["Sr", "2a", 0.0927, 0, 0.5422], ["Ti", "2a", 0.3088, 0, 0.0265], ["Ti", "2a", 0.3742, 0, 0.3619], ["Ti", "2a", 0.4179, 0, 0.69], ["Ti", "2a", 0.663, 0, 0.8671], ["Ti", "2a", 0.7057, 0, 0.2225], ["Ti", "2a", 0.7765, 0, 0.5583], ["O", "2a", 0.178, 0, 0.9127], ["O", "2a", 0.2421, 0, 0.2177], ["O", "2a", 0.3761, 0, 0.8826], ["O", "2a", 0.4119, 0, 0.1729], ["O", "2a", 0.4773, 0, 0.5007], ["O", "2a", 0.5388, 0, 0.8021], ["O", "2a", 0.6045, 0, 0.0955], ["O", "2a", 0.6681, 0, 0.4005], ["O", "2a", 0.7801, 0, 0.0332], ["O", "2a", 0.8447, 0, 0.3562], ["O", "2a", 0.9062, 0, 0.6873], ["N", "2a", 0.3072, 0, 0.5422], ["N", "2a", 0.6985, 0, 0.6906]], "relaxed_in": "r²SCAN", "starting_structure": "a calculated one from the Materials Project"}, "values": {"electron_mass_mₑ": 2.2, "electron_masses_by_direction_mₑ": {"along b": 1.0, "at 11° from [101]": 3.3, "at 16° from [10−1]": 12}, "electron_density_of_states_mass_mₑ": 2.8, "effective_density_of_conduction_states_at_300_K_per_cm3": 1.1e+20, "conduction_bottom_at": "zone-boundary point k = (1, 0, −0.5)", "distance_to_the_next_conduction_band_eV": 0.09, "hole_mass_mₑ": 9.4, "hole_masses_by_direction_mₑ": {"along b": 3.3, "at 6° from a": "over 50", "at 6° from the normal to the ab plane": "over 50"}, "hole_density_of_states_mass_mₑ": 12, "effective_density_of_valence_states_at_300_K_per_cm3": 1.1e+21, "valence_top_at": "near k = (1.02, 0.47, −0.4)", "distance_to_the_next_valence_band_eV": 0.42}, "ground_state": {"method": "r²SCAN", "program": "dft", "energy_above_hull_meV_per_atom": 41, "magnetic_order": "none"}, "notes_on_the_results": {"notes": ["Holes, whose edge lies at a point near k = (1.02, 0.47, −0.4): 3.33 mₑ along b, 66 at 6° from a and 260 at 6° from the normal to the ab plane, with a harmonic mean of 9.39. Their density-of-states mass, with all bands and valleys, is 12.2 mₑ. At the edge's own wavevector, the next band lies 0.61 eV lower. Among the states within 0.1 eV of the edge, that vertical distance falls to about 0.42 eV."]}, "run_times": {"this_property": ["r²SCAN single point with band energies, 5 runs (21 atoms, 36 k-points): from 15 s (bands at 69 k-points) to 46 s (bands at 292 k-points) on 16 vCPUs (AMD EPYC), summing to 2.8 min.", "r²SCAN single point with band energies (21 atoms, 36 k-points, bands at 1 k-point): 14 s on 4 vCPUs (AMD EPYC).", "BoltzTraP2, band interpolation and Boltzmann transport (21 atoms, 5 bands, 515 irreducible k-points): 5 s on 4 vCPUs (Intel Xeon).", "Together these used 46 vCPU-minutes."]}}